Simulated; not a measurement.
{"step": "Al(CH3CH(CH2)CH3)I* → Al(CH3CH(CH2)CH3)* + I*", "abbreviations": {"CH3CH(CH2)CH3": "isobutyl, C4H9"}, "face": "Al₃Ta(110)", "about": "Part of a network of reactions for the thermal atomic layer deposition of Al3Ta on itself. The slab was cut from the crystal at rev-vdW-DF2's lattice (a = 3.846, c = 8.550 Å), and is 8.1 Å thick, with its lowest 57% of atoms held and Al outermost. In rev-vdW-DF2 it had the lowest surface energy of 23 endings of 9 low-index faces that aren't polar, each in its smallest cell, at chemical potentials midway between those of the film's equilibria with its two neighbouring solids. In rev-vdW-DF2's tests of this slab with Cl, CO and an adatom, a finer k-mesh than the energies' moved an energy of adsorption by up to 0.01 eV (0.7%), a wider cell (where the site was the same) by 0.01 eV (0.6%), and more held layers by 0.04 eV (2.3%), where the percentages are of those energies' mean size.", "method": "Plane-wave PAW DFT in our DFT code. rev-vdW-DF2 made the structures and vibrations, from starts that learned potentials proposed, and r²SCAN+rVV10, optB88-vdW and RPBE are single points on those structures. optB88-vdW is close kin to rev-vdW-DF2, so their agreement shows little, and RPBE has no dispersion, so it binds large fragments too weakly. A star marks what is adsorbed. Each fragment is alone in its cell on a clean face, where a film that grows is crowded and rough. Energies are electronic, with no zero-point energy unless they say so. The slab is Al66Ta18, with its lowest 48 atoms held, in a cell of 1.40 nm² by 27.5 Å, with a dipole correction. Its k-mesh is 2×2 shifted for structures and 3×3 for energies, which are extrapolated from a Gaussian smearing of 0.2 eV. Each energy had a search for lower electronic states. rev-vdW-DF2's also tested for a magnet, and the other methods have spin only where it found one. Wavenumbers are with the slab held still, so by the reduced mass the stretch of a bond to one of its atoms is too low, by up to about half where that atom is much the lighter. Reactants and products are each at their lowest found, and apart, from runs that aren't among those timed here. Atoms count as bonded within 1.22 times the sum of their covalent radii plus 0.1 Å, and hollows of different stacking aren't told apart.", "search": "The learned potential PET-MAD began 18 scans and 40 guesses with the bonds half made, and refined the lowest, which it also tried at 24 other places. Another learned potential climbed from 32 copies of the lowest tops. DFT tried 4 of the lowest paths, and a lower one may exist. Moves between sites and conformers are taken to be faster than the step. One calculator jumped between all these structures, which is the likely cause of any warning on its trajectory's energy.", "known_errors": ["Against 15 barriers of small molecules on Ru, Rh, Ir and NiAl, derived from measurements (three are those of functionals that match molecular beams, one of them RPBE), the mean absolute error was 0.41 eV (46% of the mean size) in rev-vdW-DF2, 0.50 (55%) in r²SCAN+rVV10, 0.35 (39%) in optB88-vdW and 0.16 (18%) in RPBE. On average rev-vdW-DF2 put the 7 from the gas 0.56 eV (77%) too low, the 5 splittings on the surface 0.29 eV (31%) too low and the 3 recombinations 0.28 eV (22%) too high. In rev-vdW-DF2, 29 differences between them of over 0.2 eV (0.87 on average) were 58% off, and 86% had the right sign. So rev-vdW-DF2 missed our pass mark (0.2 eV and 25%, with differences under 50% off and 85% right in sign). RPBE met it. Trends between faces are barely tested. No measured case had a halogen, a precursor or a large ligand, or was on Mo or a silicide.", "In all 26 whole reactions that were checked against tabulated enthalpies (of metal halides, carbonyls and RuO₄), all four methods put the way from the gaseous precursor to the film too far uphill, by a mean 1.6 to 1.9 eV a molecule (47% to 57% of the mean size). Their spread doesn't show this error, and how it's shared among the steps is unknown.", "A random 162 steps were searched again on PET-MAD alone, about three times as hard and from another seed. In rev-vdW-DF2 its top was over 0.1 eV lower (about 14% of a typical barrier) in 24, and that much higher in 11. Only 10 of the lower ones were converged saddles that lead to the products, and those were at most 0.5 eV lower.", "As a test of the program alone, VASP made r²SCAN+rVV10 single points on the same structures for 1099 steps of smaller fragments without spin. Its barriers differed from our DFT code's by a mean 0.004 eV (0.6% of their mean size), and by at most 0.03."], "outcome": "In DFT a rough band between a minimum of the reactants and one of the products showed no saddle above both, so the top is the highest minimum on it.", "top_above_the_reactants_eV": {"rev-vdW-DF2": 0.34, "r²SCAN+rVV10": 0.33, "optB88-vdW": 0.35, "RPBE": 0.11, "range": "0.24 eV, 85% of their mean size (0.02 eV without RPBE)"}, "reaction_energy_eV": {"rev-vdW-DF2": 0.31, "r²SCAN+rVV10": 0.36, "optB88-vdW": 0.32, "RPBE": 0.21, "range": "0.15 eV, 50% of their mean size (0.05 eV without RPBE)", "signs": "agree"}, "rates": {"about": "By transition-state theory, at kT/h over the highest in free energy of the top and the two sides, with no tunnelling, diffusion or count of equivalent paths. Where two fragments meet, a constant is per site, and is to be multiplied by both coverages. The adsorbate's atoms vibrate harmonically on a rigid slab, with imaginary modes and those under 50 cm⁻¹ raised to that, which understates the entropy of what is loosely bound.", "°C": [200, 300, 400], "forward": {"rev-vdW-DF2_zero_point_change_to_the_top_eV": 0.0, "rev-vdW-DF2_prefactor_over_the_top_at_300_°C_per_s": "2.8e+13", "log10_rate_constant_per_s": {"rev-vdW-DF2": [9.8, 10.5, 11.0], "r²SCAN+rVV10": [9.4, 10.1, 10.6], "optB88-vdW": [9.6, 10.4, 10.9], "RPBE": [10.9, 11.4, 11.7], "range": [1.5, 1.3, 1.1], "range_without_RPBE": [0.4, 0.4, 0.4]}}, "backward": {"rev-vdW-DF2_zero_point_change_to_the_top_eV": 0.0, "rev-vdW-DF2_prefactor_over_the_top_at_300_°C_per_s": "1.9e+13", "log10_rate_constant_per_s": {"rev-vdW-DF2": [12.9, 13.1, 13.1], "r²SCAN+rVV10": [13.0, 13.1, 13.1], "optB88-vdW": [12.8, 13.0, 13.1], "RPBE": [13.0, 13.1, 13.1], "range": [0.2, 0.1, 0.0], "range_without_RPBE": [0.2, 0.1, 0.0]}}}, "in_rev-vdW-DF2": {"apart": {"Al(CH3CH(CH2)CH3)I*": "Al to 4 Al and 1 Ta; I to 1 Al", "Al(CH3CH(CH2)CH3)*": "Al to 3 Al and 1 Ta", "I*": "I to 2 Al"}, "along_the_path": {"before": {"eV_against_the_top_on_the_structures_mesh": -0.36, "parting_Al1–I15_Å": 2.76, "bonded": "Al to 4 Al and 1 Ta; I to 1 Al"}, "top": {"eV_against_the_top_on_the_structures_mesh": 0.0, "parting_Al1–I15_Å": 5.85, "bonded": "Al to 5 Al; I to 2 Al"}, "after": {"eV_against_the_top_on_the_structures_mesh": 0.0, "parting_Al1–I15_Å": 5.85, "bonded": "Al to 5 Al; I to 2 Al"}}, "at_the_top": {"bonds_to_the_slab_Å": {"Al1–Al(s)": [2.56, 2.78, 2.79, 2.85, 2.85], "I15–Al(s)": [2.82, 2.83]}, "own_bonds_Å": {"Al1–C2": 2.0, "C2–C5": 1.54, "C5–C7": 1.53, "C5–C11": 1.53}, "bader_charge_e": -0.64, "bader_charges_e": {"Al1": 0.73, "C2": -0.65, "C5": 0.09, "C7": 0.02, "C11": 0.03, "I15": -0.72}, "work_function_eV": {"clean": 4.01, "with_it": 4.13}, "largest_move_of_a_slab_atom_Å": 0.29, "wavenumbers_cm-1": "17i 32 35 37 56 68 100 108 119 169 198 239 273 346 371 416 609 634 803 895 927 938 992 1039 1130 1145 1180 1294 1303 1346 1364 1384 1420 1434 1447 1449 2844 2888 2899 2922 2944 2954 2985 2995 2997", "structure_Å": "Al1 0.00 0.00 1.22; C2 -0.24 -0.04 3.20; H3 -1.16 0.56 3.38; H4 0.59 0.52 3.66; C5 -0.38 -1.43 3.84; H6 -1.12 -2.02 3.26; C7 0.95 -2.19 3.81; H8 0.85 -3.19 4.26; H9 1.73 -1.64 4.36; H10 1.32 -2.33 2.78; C11 -0.90 -1.32 5.28; H12 -0.20 -0.74 5.90; H13 -1.88 -0.81 5.30; H14 -1.03 -2.31 5.73; I15 5.36 1.92 2.55; Al(s) -0.08 0.00 -1.34; Al(s) 1.27 2.18 0.04; Al(s) -1.42 -2.17 0.03; Al(s) -1.41 2.17 0.03; Al(s) 1.27 -2.17 0.01; Al(s) 6.74 2.16 0.10; Al(s) 4.00 2.16 0.09"}}, "notes": ["In RPBE the top lies below the reactants or the products, so the barrier is only the rise to the higher of those."], "run_times": ["a search for a fragment's poses with the learned potential PET-MAD (99 atoms): 795 s on 16 vCPUs (AMD EPYC).", "a search for a step's saddles with the learned potential PET-MAD (99 atoms): 1,204 s on 16 vCPUs (AMD EPYC).", "rev-vdW-DF2 search for a saddle and its ends in our DFT code, with the learned potential PET-MAD choosing the steps, 2 runs (99 atoms): 89 to 3,651 s each on 16 vCPUs (AMD EPYC, Intel Xeon).", "rev-vdW-DF2 relaxation of a slab in our DFT code (84 atoms): 35 s on 16 vCPUs (AMD EPYC).", "rev-vdW-DF2 single point on a slab in our DFT code, with a search for lower electronic states, 3 runs (84 to 99 atoms): 17 to 369 s each on 16 vCPUs (AMD EPYC).", "r²SCAN+rVV10 single point on a slab in our DFT code, with a search for lower electronic states, 2 runs (84 to 99 atoms): 101 to 149 s each on 16 vCPUs (AMD EPYC).", "optB88-vdW single point on a slab in our DFT code, with a search for lower electronic states, 2 runs (84 to 99 atoms): 38 to 82 s each on 16 vCPUs (AMD EPYC).", "RPBE single point on a slab in our DFT code, with a search for lower electronic states, 2 runs (84 to 99 atoms): 43 to 62 s each on 16 vCPUs (AMD EPYC).", "searches for saddles and their ends with a learned potential, and not DFT (99 atoms): 21 s on one shared H100.", "rev-vdW-DF2 force constants of an adsorbate by finite differences in our DFT code, 3 runs (99 atoms): 470 to 1,243 s each on 16 vCPUs (AMD EPYC, Intel Xeon)."]}